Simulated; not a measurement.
{"formula": "Ca4IrPd", "space_group": "C2/c", "property": "optical response and colour of a metal", "method": {"name": "r²SCAN", "program": "dft", "known_error": "In our tests on 21 metals, its reflectance near 633 nm missed the measured one by 4 percentage points in the median, but by 19 to 28 in copper, TiN and AuAl₂, and in an earlier test by 38 in VN."}, "notes": ["The spectrum is that of independent particles, without local fields or spin–orbit coupling. The free electrons' damping isn't calculated, but taken as 0.1 eV. The transitions between bands are smeared by 0.1 eV, and their lifetimes, which would smooth peaks and dips, are left out.", "A reflectance is a flat surface's at normal incidence, and the colour is that of its mirror reflection in daylight. They and ε are means over polarisations. The film is free-standing and has that mean ε, and the sunlight is AM1.5G. The sphere is far smaller than the wavelength, and a value for a range is a mean over photon energy.", "The lowest plasmon is taken as the first energy at which ε₁ rises through zero with an ε₂ under 2, or under 5 if that zero is sharp. The strongest peak of energy loss can lie far higher. Over 8 eV ε₁ often grazes zero, so the plasmon can be many eV wide, and another zero could have counted. Its energy hasn't been tested against measurement."], "structure": {"cell": {"a": 9.165, "b": 13.411, "c": 6.336, "beta": 122.87}, "sites": [["Ca", "8f", 0.1227, 0.173, 0.0914], ["Ca", "8f", 0.2031, 0.44, 0.2705], ["Ir", "4e", 0, 0.0019, 0.25], ["Pd", "4e", 0, 0.638, 0.25]], "relaxed_in": "r²SCAN", "starting_structure": "a calculated one from the Alexandria database"}, "values": {"unscreened_plasma_energy_of_free_electrons_eV": 2.73, "least_unscreened_plasma_energy_over_polarisations_eV": 2.18, "polarisation_of_plasmon_and_onset": "in the direction in which the crystal conducts best", "lowest_plasmon_eV": 8.96, "interband_onset_eV": null, "reflectance_percent": {"450 nm": 40, "550 nm": 49, "633 nm": 52, "650 nm": 52}, "permittivity_at_633_nm": {"ε1": -3.3, "ε2": 12}, "interband_ε2": {"0.5 eV": 54, "0.75 eV": 43, "1 eV": 31, "1.25 eV": 21, "1.5 eV": 16, "2 eV": 11, "3 eV": 7.3, "5 eV": 4.5}, "plasmonic_quality_−ε1/ε2_at_633_nm": 0.28, "colour_CIELAB": {"L*": 76, "a*": -2, "b*": 9, "C*": 9}, "sunlight_absorbed_by_an_opaque_piece_percent": 44, "daylight_through_a_10_nm_film_percent": 41, "width_of_hyperbolic_range_eV": 0.0, "absorption_of_a_small_sphere_in_water_um2_per_um3": {"400 to 700 nm": 29, "700 to 1350 nm": 7.8}, "mean_interband_ε2_from_800_to_2500_nm": 32}, "ground_state": {"method": "r²SCAN", "program": "dft", "energy_above_hull_meV_per_atom": 5, "magnetic_order": "none"}, "notes_on_the_results": {"notes": ["The free electrons' plasma energy is 2.73 eV (3.5 at 5° from c, 2.3 along b and 2.2 nearly perpendicular to the bc plane). The plasmon is given for light polarised in the direction in which the crystal conducts best. With the transitions between bands, the lowest plasmon lies at 8.96 eV, where that polarisation's ε₁ rises through zero and ε₂, with the free electrons' part, is 1.1.", "For light polarised in the direction in which the crystal conducts best, the ε₂ of the transitions between bands is already over 1 at 0.3 eV, the lowest energy that is looked at, so no onset is given. A clear window, in which it stays under 1 just above the plasmon, is looked for only where the plasmon lies under 5 eV.", "At 633 nm, depending on the polarisation, the reflectance runs from 50 to 54%, a contrast of 4 points.", "The absorption of a small sphere of it in water has no strong, clear peak between 0.5 and 5 eV, but rises to 101 μm² per μm³ by 5 eV. The sphere's plasmon needs ε₁ near −3.5 and a small ε₂.", "From 2.71 eV to 3.60 eV, ε₁ is negative for one polarisation and positive for another, and that is the widest of several such stretches. But to count as hyperbolic it has to be larger in size than ε₂ in both, and no such range is 0.05 eV wide. Within that stretch it comes nearest at 2.84 eV, where ε is −2.2 + 7.7i at 8° from c and 0.71 + 7.0i nearly perpendicular to the bc plane."]}, "run_times": {"this_property": ["r²SCAN single point with independent-particle optics (12 atoms, 192 k-points, 48-point k-mesh for the optics, 226 bands, k·p interpolation between the k-points): 54 s on 16 vCPUs (AMD EPYC)."]}}